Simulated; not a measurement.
{"formula": "MnCr2V3(PO4)6", "space_group": "P1", "property": "orbital make-up of the electronic states", "method": {"name": "r²SCAN+U (U = 1.7 eV on Mn, 1 eV on Cr and 1 eV on V), with Löwdin's projections of the states", "program": "our DFT code", "known_error": "In our tests on eleven compounds of Cr to Ni, VASP's U, which acts on other orbitals than our DFT code's, gave the d states 1 to 9 points more of the valence edge, in one made the lowest empty state another band's, and moved the d states' centre up by up to 0.4 eV and the anion's p down by up to 0.6 in the five where those were compared, while another choice of orbitals often changes a share by 10 to 60% of itself."}, "notes": ["Our DFT code projects the states on free atoms' orbitals, made orthogonal by Löwdin's method, and our own script averages over energy, so counts and shares are approximate.", "A shell's centre is the mean energy of the middle 80% of its filled states, over all its element's atoms, and its marks are the means around their 10% and 90% points. Its count includes its share of the bonds, so a formally empty shell has one too.", "What a shell has below the lowest energy that is counted, as in the 2s bands of N, O and F, is left out, so its count can be short.", "Energies are from the valence-band top, and states are counted down to −12 eV. A shell may have gaps between its marks, so its centre is a mean and needn't be a level. Weight in a distant band can pull a mark far out, and the centre too.", "The U lowers the filled states of the shell that it acts on and raises the empty ones, so these figures depend on its size.", "The shares of the highest filled and the lowest empty state are means over any states that are degenerate with them. Those within 0.3 eV can differ, since a flatter band nearby can outweigh that state.", "The rest of the states lies in shells that aren't named, such as most elements' outer s, or in no orbital, as between the atoms. Most metals' empty p shells aren't projected on, so their neighbours' counts and shares take in part of that weight.", "The remaining notes are on the crystal's structure and ground state.", "In our tests on oxides, the gap in r²SCAN with a U missed measured ones by 0.5 eV on average, and was about as often too wide as too narrow.", "r²SCAN+U can choose the wrong magnetic order, or give one to a crystal that really has none.", "With a U, an order of the d orbitals can distort a crystal far more than it really does."], "caution": "The crystal's structure or ground state is in some doubt; see the notes after the results.", "values": {"filled_shells": {"Mn 3d": {"electrons_per_atom": 5.1, "centre_eV": -1.92, "lower_mark_eV": -5.3, "upper_mark_eV": -0.1}, "Cr 3d": {"electrons_per_atom": 4.0, "centre_eV": -4.02, "lower_mark_eV": -7.3, "upper_mark_eV": -2.1}, "V 3d": {"electrons_per_atom": 3.0, "centre_eV": -3.05, "lower_mark_eV": -7.9, "upper_mark_eV": -0.1}, "P 3p": {"electrons_per_atom": 1.0, "centre_eV": -6.84, "lower_mark_eV": -8.3, "upper_mark_eV": -3.8}, "O 2p": {"electrons_per_atom": 5.0, "centre_eV": -4.67, "lower_mark_eV": -8.3, "upper_mark_eV": -2.1}}, "shares_within_0.3_eV_of_the_valence_band_top_percent": {"V 3d": 48, "O 2p": 25, "Mn 3d": 21, "P 3p": 1, "Cr 3d": 1, "the rest": 4}, "shares_within_0.3_eV_of_the_conduction_band_bottom_percent": {"V 3d": 43, "Cr 3d": 29, "O 2p": 20, "P 3p": 1, "Mn 3d": 1, "the rest": 6}, "shares_of_the_highest_filled_state_percent": {"V 3d": 52, "O 2p": 27, "Mn 3d": 15, "P 3p": 1, "Cr 3d": 1, "the rest": 3}, "shares_of_the_lowest_empty_state_percent": {"V 3d": 70, "O 2p": 20, "Cr 3d": 5, "P 3p": 1, "the rest": 4}}, "structure": {"cell": {"a": 8.283, "b": 8.286, "c": 8.292, "alpha": 62.56, "beta": 62.38, "gamma": 62.4}, "sites": [["Mn", "1a", 0, 0, 0], ["Cr", "1a", 0.1482, 0.1469, 0.1483], ["Cr", "1a", 0.6474, 0.6439, 0.6484], ["V", "1a", 0.289, 0.2908, 0.2889], ["V", "1a", 0.5018, 0.4995, 0.5042], ["V", "1a", 0.7902, 0.7883, 0.7953], ["P", "1a", 0.101, 0.6937, 0.4006], ["P", "1a", 0.2004, 0.5954, 0.8989], ["P", "1a", 0.4005, 0.0994, 0.6957], ["P", "1a", 0.5979, 0.897, 0.2041], ["P", "1a", 0.6934, 0.3972, 0.1018], ["P", "1a", 0.9001, 0.2003, 0.5985], ["O", "1a", 0.0404, 0.6447, 0.8273], ["O", "1a", 0.0519, 0.2143, 0.3924], ["O", "1a", 0.0984, 0.8937, 0.2547], ["O", "1a", 0.1434, 0.5395, 0.3248], ["O", "1a", 0.1806, 0.7415, 0.9692], ["O", "1a", 0.2128, 0.3907, 0.0489], ["O", "1a", 0.2538, 0.0967, 0.8964], ["O", "1a", 0.2578, 0.6347, 0.4864], ["O", "1a", 0.3302, 0.139, 0.5404], ["O", "1a", 0.3933, 0.0491, 0.2137], ["O", "1a", 0.4054, 0.5711, 0.7397], ["O", "1a", 0.4862, 0.2564, 0.6384], ["O", "1a", 0.539, 0.3233, 0.1411], ["O", "1a", 0.5556, 0.8951, 0.713], ["O", "1a", 0.5718, 0.7373, 0.4076], ["O", "1a", 0.6335, 0.4836, 0.2583], ["O", "1a", 0.6507, 0.8239, 0.0436], ["O", "1a", 0.708, 0.5503, 0.8985], ["O", "1a", 0.7399, 0.4051, 0.5723], ["O", "1a", 0.7438, 0.9656, 0.1873], ["O", "1a", 0.8304, 0.0399, 0.6489], ["O", "1a", 0.8942, 0.2509, 0.0999], ["O", "1a", 0.8978, 0.7065, 0.5557], ["O", "1a", 0.9697, 0.1852, 0.7428]], "relaxed_in": "r²SCAN+U (U = 1.7 eV on Mn, 1 eV on Cr and 1 eV on V)", "starting_structure": "a calculated one from the Materials Project"}, "ground_state": {"method": "r²SCAN+U", "program": "our DFT code", "energy_above_hull_meV_per_atom": 72, "magnetic_order": "antiferromagnetic", "kind_of_order_is_decided_in_this_method": false}, "notes_on_the_results": {"notes": ["The remaining notes are on the crystal's structure and ground state.", "The crystal's structure is within 0.1 Å of space group R3.", "The crystal's relaxation began in space group R3 with 36 atoms in the primitive cell, and didn't keep that symmetry.", "The magnetic order is undecided, since the lowest states are too close to rank with confidence.", "The electrons with a U may settle in several states, and this is the lowest that a search found in this cell."]}, "run_times": {"this_property": ["Our DFT code, r²SCAN+U single point with density of states (72 atoms, 48 k-points, 320-point k-mesh for the density of states, spin-polarised): 50 min on 16 vCPUs (AMD EPYC)."]}}